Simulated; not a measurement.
{"formula": "SrMn2(PO4)2", "space_group": "P-1", "property": "surface energy and band edges", "of": {"face": "(1 0 0)", "terminations": ["SrMn, with O at 0.42 Å, O at 0.57 Å, O at 1.04 Å, O at 1.13 Å and MnPO3 at 1.36 Å beneath it as cut", "Sr, with Mn at 0.22 Å beneath it as cut"]}, "method": {"name": "r²SCAN+U (U = 1.7 eV on Mn) on a slab, with HSE06 for the band edges that are marked so", "program": "dft", "known_error": "Magnets with a gap are untested, and on ten faces of other crystals ionisation energies were on average 0.8 eV too low in r²SCAN and 0.4 eV off in HSE06, and up to 1.7 and 1.1 too low. No slab in those tests had a U."}, "notes": ["The slab was started in the crystal's magnetic order, and no other was tried at the face.", "The band edges are the crystal's own, and leave out the face's states in the gap, which either side may hold.", "The moments are sizes, for each element's outermost atoms, however deep those lie. Each is within a sphere whose radius is about 0.4 of its atom's shortest bond, so a change in that bond at the face changes the value by that alone.", "The slab's two sides differ, so its energy and stress are their means, and any pair of numbers is in the order of the terminations.", "With a U, the d or f electrons at a face may have several states, and no other was sought.", "The slab is bare and stoichiometric. A learned potential (PET-OMat) chose its cut and starting positions, from which r²SCAN+U relaxed it, with its middle held. A reconstruction may have been missed.", "The remaining notes are on the crystal's structure and ground state.", "In our tests on oxides of divalent Mn or Ni, the gap in r²SCAN with a U was mostly too narrow, by up to 1.8 eV.", "r²SCAN+U can choose the wrong magnetic order, or give one to a crystal that really has none."], "caution": "Some of these results are doubtful; see the notes after them.", "structure": {"cell": {"a": 8.863, "b": 9.179, "c": 9.051, "alpha": 69.04, "beta": 89.92, "gamma": 89.34}, "sites": [["Sr", "2i", 0.2405, 0.198, 0.3172], ["Sr", "2i", 0.2637, 0.6141, 0.8951], ["Mn", "2i", 0.1042, 0.7423, 0.483], ["Mn", "2i", 0.216, 0.9006, 0.1138], ["Mn", "2i", 0.2635, 0.383, 0.6225], ["Mn", "2i", 0.424, 0.0083, 0.7459], ["P", "2i", 0.074, 0.5315, 0.2721], ["P", "2i", 0.0802, 0.9529, 0.7318], ["P", "2i", 0.4269, 0.2186, 0.9656], ["P", "2i", 0.4383, 0.7466, 0.5502], ["O", "2i", 0.0655, 0.8087, 0.6823], ["O", "2i", 0.0763, 0.9632, 0.2981], ["O", "2i", 0.0931, 0.3985, 0.4397], ["O", "2i", 0.0949, 0.4389, 0.7641], ["O", "2i", 0.1165, 0.8931, 0.9084], ["O", "2i", 0.1533, 0.4749, 0.1529], ["O", "2i", 0.1502, 0.6795, 0.2805], ["O", "2i", 0.2018, 0.0629, 0.6314], ["O", "2i", 0.3116, 0.6234, 0.5903], ["O", "2i", 0.3278, 0.1064, 0.0988], ["O", "2i", 0.3809, 0.2073, 0.8057], ["O", "2i", 0.3907, 0.8852, 0.402], ["O", "2i", 0.4151, 0.383, 0.9633], ["O", "2i", 0.4077, 0.8426, 0.9938], ["O", "2i", 0.4089, 0.3229, 0.469], ["O", "2i", 0.4532, 0.7999, 0.6936]], "relaxed_in": "r²SCAN+U (U = 1.7 eV on Mn)", "starting_structure": "a calculated one from the Materials Project", "slab": {"atoms": 156, "thickness_A": 26.6, "surface_cell": {"a": 9.05, "b": 9.18, "gamma": 111.0}}}, "values": {"mean_surface_energy_J_per_m2": 0.75, "ionisation_energy_eV": [5.99, 5.43], "electron_affinity_eV": [2.02, 1.46], "ionisation_energy_hse06_eV": [6.7, 6.15], "electron_affinity_hse06_eV": [1.71, 1.15], "filled_surface_states_above_valence_top_eV": 0.34, "mean_tensile_surface_stress_averaged_over_directions_N_per_m": -0.1, "outer_atoms_move_out_from_slab_middle_A": [{"Sr": -0.74, "Mn": -1.35}, {"Sr": -0.36}], "moment_within_spheres_of_topmost_atoms_μB": [{"Mn": 4.05}, {"Mn": 4.03}], "their_moment_within_spheres_in_the_crystal_μB": [{"Mn": 4.21}, {"Mn": 4.19}]}, "ground_state": {"method": "r²SCAN+U", "program": "dft", "energy_above_hull_meV_per_atom": 0, "magnetic_order": "ferrimagnetic"}, "notes_on_the_results": {"notes": ["Relaxing moves O atoms by up to 1.5 Å, so the values are of a face that has rearranged, and may no longer end as it was cut.", "The cut breaks 10.3 Sr–O (2.43 to 2.99 Å) and 7.7 Mn–O (2.10 to 2.21 Å) bonds per nm², besides 2.6 Mn–O (2.84 to 2.99 Å) contacts, for the two new faces together.", "The remaining notes are on the crystal's structure and ground state.", "Its opposed Mn moments are equal, as in an antiferromagnet, and it counts as ferrimagnetic only because no symmetry relates their sites."]}, "run_times": {"this_property": ["The learned potential PET-OMat, first guess at the structure, which DFT may not use (52 atoms): 17 s on 4 vCPUs (AMD EPYC).", "The learned potential PET-OMat, screening and relaxations of candidate slabs, 6 runs: from 7 s (at most 96 atoms) to 35 min (at most 200 atoms, 13 faces) on 16 vCPUs (AMD EPYC), summing to 43 min.", "r²SCAN+U relaxation in a fixed cell, 7 runs (4 k-points, spin-polarised, cell with vacuum): from 1.9 min (104 atoms, 7 steps) to 6.9 min (156 atoms, 10 steps) on 16 vCPUs (AMD EPYC), summing to 21 min.", "r²SCAN+U single point, 13 runs (spin-polarised): from 28 s (52 atoms, 3×3×3 k-mesh) to 11 min (156 atoms, 9 k-points, cell with vacuum) on 16 vCPUs (AMD EPYC), summing to 40 min.", "r²SCAN+U single point (156 atoms, 36 k-points, spin-polarised, cell with vacuum): 17 min on 32 vCPUs (AMD EPYC).", "r²SCAN+U single point with band energies, 5 runs (spin-polarised): from 16 s (52 atoms, 8 k-points, bands at 1 k-point) to 11 min (156 atoms, 9 k-points, bands at 14 k-points, cell with vacuum) on 16 vCPUs (AMD EPYC), summing to 28 min.", "HSE06 single point with band energies (52 atoms, 8 k-points, bands at 1 k-point, spin-polarised): 65 s on 32 vCPUs (AMD EPYC).", "HSE06 single point (104 atoms, 4 k-points, spin-polarised, cell with vacuum): 6.6 min on 16 vCPUs (AMD EPYC).", "Together these used 47 vCPU-hours.", "These runs were for 4 cuts of its faces together."]}}